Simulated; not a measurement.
{"material": "amorphous SiO₂/largely crystalline HfO₂ with an oxide layer of 50% Ca and 50% Mg", "family": "dipole layers between amorphous silica and largely crystalline hafnia", "design": {"dopant": "Mg", "codopant": "Ca", "share": 50}, "added_cations_1e14_per_cm2": {"Ca": 3.63, "Mg": 3.63}, "method": "Learned potentials made this structure. NEP89 quenched the two films, and PET-MAD relaxed them, and then, with every mass set to 25 u, melted the middle of the stack at 5000 K, held it at 3200 K for 4.5 ps, cooled it to 1400 K in 9 ps and then to 100 K, and relaxed it. r²SCAN at 500 eV (PAW, Γ point, dipole correction) then relaxed it for up to 12 steps, towards 0.12 eV/Å. Atoms tagged 0 stayed where the potentials put them, and those tagged 2 moved as one body. The undoped stacks' and crystalline oxides' values were calculated beforehand in the DFT code, with the same PAW files. A threshold shift is the vacuum step of a blank, which is the same stack with a layer of HfO₂, less this stack's.", "check_against_measurements": "This method missed its check: for six elements, differences between mean shifts were 0.32 V off, where 0.25 was allowed and predicting no change gives 0.44. That supports a large change's direction, and not its size. The other quantities are unchecked. No measured shift was compared for Ca.", "limits": "There is no silicon channel, gate metal or fixed charge, and the layer was put at the interface by hand. The potentials have no explicit long-range electrostatics. PET-MAD's energies favour large dipoles more than r²SCAN's do, so it probably exaggerates differences between layers. The slab's free faces can set its gap. The melt's height is fixed by an assumed volume for each oxide, which the added thickness mostly repeats.", "note": "This is one small glass. Its step scatters from glass to glass by 0.6 to 1.2 V, depending on the layer, so only the mean of many is a prediction. A state's shares are as the DFT code divides it among the atoms, and another division would give other shares.", "zero_of_the_shifts": "The blank only adds HfO₂ to HfO₂, which should shift nothing, yet its vacuum step lies 0.26 ± 0.05 V from that of the stack with no layer, for an unknown cause. So the zero of these shifts is unsure by about that much, and those from the blank were mostly more negative than the measured ones.", "threshold_shift_of_all_cells_V": {"mean": -0.598, "standard_error": 0.076, "cells": 128, "mean_from_the_stack_with_no_layer": -0.333}, "r2SCAN": {"vacuum_step_hafnia_less_silica_eV": -1.077, "slab_gap_eV": 4.171, "highest_filled_state_shares": {"O": 0.94, "Si": 0.02, "Hf": 0.01, "Ca": 0.02, "Mg": 0.0}, "lowest_empty_state_shares": {"O": 0.39, "Si": 0.0, "Hf": 0.61, "Ca": 0.0, "Mg": 0.0}, "threshold_shift_V": -0.764, "largest_force_left_eV_per_angstrom": 0.041, "dopants": {"Ca": {"effective_coordination_number": 5.16, "oxygen_bond_angstrom": 2.373, "share_of_its_oxygens_on_Si": 0.44, "share_of_its_oxygens_on_Hf": 0.56}, "Mg": {"effective_coordination_number": 4.17, "oxygen_bond_angstrom": 2.012, "share_of_its_oxygens_on_Si": 0.39, "share_of_its_oxygens_on_Hf": 0.72}}, "Si_O_Si_bridges": 42, "oxygens_on_one_Si": 12, "O_O_bonds": 0}, "structure_from_the_learned_potentials": {"cell_angstrom": [10.5, 10.5, 29.0], "elements": "O Si O Si O O Si Si O Si O Si O O O O Si O O O O Si Si O O O Si O O O O O Si O O O O Si O O O O Si O O Si Si Si O O O Si O O Si O O O O O O Si Si O O O O O Si Si Si Si O Hf O O Hf O O O Hf Hf O O O Hf O Hf O Hf O O Hf O O O O Hf O O O O O Hf Hf O O Hf Hf O O Hf Hf O Hf O O Hf O O O O O O O O Hf O Hf O Hf O O O O O O Hf O O O Hf Hf Hf O O O Ca O Mg Mg Ca O Ca O Mg O Mg Ca O", "tags": "0011100001111100010101111001100101010111011010111111001101100000000000111122222221121211112122221211111121212222222221211112222111221212111121111111111111111111", "positions_angstrom": [[10.264, 2.8, 5.716], [2.263, 7.018, 7.261], [2.037, 0.545, 17.638], [8.921, 1.143, 11.046], [2.328, 6.472, 11.546], [3.798, 2.827, 8.505], [10.419, 5.594, 7.756], [8.931, 3.667, 6.225], [3.517, 6.931, 6.258], [4.208, 3.806, 12.511], [5.784, 1.838, 10.026], [4.325, 2.53, 9.99], [9.133, 2.562, 10.238], [4.302, 7.914, 10.656], [2.628, 7.058, 8.841], [5.298, 7.05, 8.081], [6.586, 6.3, 8.674], [2.614, 0.385, 13.072], [7.691, 7.498, 8.739], [8.843, 6.454, 10.933], [1.378, 5.684, 7.077], [1.476, 10.287, 14.157], [5.339, 8.498, 11.765], [8.231, 1.16, 12.483], [0.166, 9.702, 13.513], [4.754, 1.205, 6.564], [3.985, 2.627, 6.901], [7.939, 0.308, 10.004], [0.389, 8.342, 16.36], [5.816, 10.239, 8.535], [1.142, 0.468, 6.346], [6.659, 7.546, 11.96], [9.658, 3.0, 8.786], [1.278, 1.072, 15.182], [2.437, 2.69, 6.353], [2.64, 3.158, 12.782], [10.167, 6.987, 8.532], [7.34, 6.107, 11.537], [4.368, 3.884, 10.886], [5.772, 9.969, 11.237], [7.506, 3.908, 5.439], [1.724, 8.798, 10.865], [6.336, 0.31, 9.946], [3.308, 9.922, 7.656], [2.399, 9.147, 14.849], [5.055, 7.336, 6.494], [0.501, 9.681, 10.223], [9.063, 7.416, 9.623], [6.506, 5.675, 10.183], [7.331, 3.116, 14.81], [9.681, 8.725, 10.306], [3.235, 1.653, 12.388], [1.452, 8.335, 6.752], [1.031, 9.946, 8.753], [2.733, 7.518, 10.41], [3.292, 1.503, 10.774], [5.306, 8.948, 6.27], [10.45, 0.496, 10.973], [2.17, 6.468, 14.336], [5.923, 6.235, 5.628], [10.247, 4.506, 8.938], [1.723, 9.815, 7.331], [6.281, 4.722, 6.2], [6.855, 5.044, 7.689], [4.933, 3.802, 6.272], [8.547, 2.899, 7.608], [9.44, 5.187, 6.535], [0.447, 2.175, 8.201], [0.943, 2.064, 6.632], [4.836, 10.209, 7.229], [2.46, 1.444, 16.285], [8.146, 4.398, 14.109], [0.766, 2.604, 19.422], [9.276, 6.861, 15.9], [0.594, 6.407, 23.498], [0.589, 8.849, 23.56], [9.344, 2.461, 23.137], [2.34, 6.456, 21.539], [4.09, 6.406, 23.496], [2.341, 1.209, 21.555], [2.34, 7.702, 23.128], [7.767, 9.324, 18.146], [4.146, 8.236, 16.41], [9.34, 9.181, 21.746], [7.426, 5.008, 12.709], [5.843, 2.461, 23.137], [2.136, 8.265, 18.365], [5.708, 1.182, 19.219], [7.254, 7.642, 19.132], [2.604, 6.568, 19.409], [5.838, 6.46, 21.539], [3.977, 0.001, 19.858], [0.593, 5.044, 22.021], [2.341, 3.927, 21.74], [7.592, 8.849, 23.561], [0.592, 3.606, 23.556], [9.395, 0.223, 17.808], [9.341, 7.705, 23.13], [4.048, 5.11, 19.894], [2.727, 5.71, 17.598], [9.219, 7.373, 14.039], [7.876, 5.37, 15.424], [7.58, 5.195, 19.991], [9.116, 6.484, 19.443], [4.091, 10.296, 22.037], [8.111, 8.518, 16.387], [9.344, 6.457, 21.542], [9.492, 1.546, 19.333], [7.592, 10.297, 22.04], [5.843, 3.932, 21.742], [7.592, 1.164, 23.514], [2.342, 2.459, 23.138], [0.591, 10.296, 22.038], [9.345, 3.927, 21.738], [7.595, 5.043, 22.019], [0.595, 1.162, 23.514], [4.089, 8.847, 23.558], [0.54, 9.469, 18.024], [4.093, 1.161, 23.513], [3.866, 0.842, 15.776], [4.389, 7.567, 19.399], [5.83, 5.002, 17.72], [7.651, 0.379, 19.808], [5.842, 9.185, 21.75], [7.595, 3.606, 23.552], [5.842, 1.213, 21.555], [5.84, 7.703, 23.128], [4.581, 5.054, 13.334], [4.508, 9.576, 15.004], [6.272, 10.331, 14.449], [4.091, 5.043, 22.021], [2.34, 9.182, 21.747], [9.008, 3.014, 18.063], [9.342, 1.208, 21.556], [0.631, 0.042, 19.878], [7.59, 6.409, 23.492], [9.648, 8.331, 18.893], [2.376, 1.424, 19.511], [0.577, 5.708, 19.716], [5.875, 10.071, 18.003], [4.091, 3.604, 23.554], [5.836, 6.184, 19.38], [2.121, 7.243, 16.145], [7.466, 3.942, 17.064], [3.991, 2.448, 19.006], [9.702, 4.182, 13.873], [2.405, 3.033, 16.604], [0.515, 4.278, 17.842], [4.79, 2.213, 12.864], [3.577, 6.649, 13.083], [6.669, 1.599, 13.672], [0.486, 7.462, 12.761], [4.543, 8.432, 13.183], [1.269, 4.277, 14.513], [0.522, 5.791, 16.137], [3.979, 4.085, 17.88], [6.446, 2.394, 17.87], [4.124, 9.093, 18.278], [8.432, 9.498, 14.155], [8.845, 5.6, 17.698]]}, "structure_after_r2SCAN": {"cell_angstrom": [10.5, 10.5, 29.0], "elements": "O Si O Si O O Si Si O Si O Si O O O O Si O O O O Si Si O O O Si O O O O O Si O O O O Si O O O O Si O O Si Si Si O O O Si O O Si O O O O O O Si Si O O O O O Si Si Si Si O Hf O O Hf O O O Hf Hf O O O Hf O Hf O Hf O O Hf O O O O Hf O O O O O Hf Hf O O Hf Hf O O Hf Hf O Hf O O Hf O O O O O O O O Hf O Hf O Hf O O O O O O Hf O O O Hf Hf Hf O O O Ca O Mg Mg Ca O Ca O Mg O Mg Ca O", "tags": "0011100001111100010101111001100101010111011010111111001101100000000000111122222221121211112122221211111121212222222221211112222111221212111121111111111111111111", "positions_angstrom": [[10.264, 2.8, 5.716], [2.263, 7.018, 7.261], [1.772, 0.596, 17.354], [8.926, 1.148, 11.01], [2.402, 6.446, 11.485], [3.798, 2.827, 8.505], [10.419, 5.594, 7.756], [8.931, 3.667, 6.225], [3.517, 6.931, 6.258], [4.157, 3.785, 12.497], [5.825, 1.873, 10.002], [4.356, 2.548, 9.975], [9.123, 2.584, 10.24], [4.315, 8.002, 10.578], [2.628, 7.058, 8.841], [5.298, 7.05, 8.081], [6.586, 6.3, 8.674], [2.55, 0.328, 12.882], [7.691, 7.498, 8.739], [8.83, 6.443, 10.899], [1.378, 5.684, 7.077], [1.374, 10.214, 13.908], [5.331, 8.536, 11.72], [8.215, 1.125, 12.441], [0.114, 9.581, 13.213], [4.754, 1.205, 6.564], [3.985, 2.627, 6.901], [7.959, 0.319, 9.952], [0.156, 8.453, 16.031], [5.816, 10.239, 8.535], [1.142, 0.468, 6.346], [6.647, 7.573, 11.908], [9.658, 3.0, 8.786], [1.071, 1.008, 14.886], [2.437, 2.69, 6.353], [2.584, 3.13, 12.698], [10.167, 6.987, 8.532], [7.314, 6.126, 11.49], [4.38, 3.894, 10.884], [5.806, 10.009, 11.23], [7.506, 3.908, 5.439], [1.72, 8.774, 10.844], [6.354, 0.338, 9.925], [3.308, 9.922, 7.656], [2.299, 9.122, 14.663], [5.055, 7.336, 6.494], [0.506, 9.682, 10.225], [9.062, 7.427, 9.608], [6.464, 5.686, 10.164], [7.212, 3.127, 14.701], [9.682, 8.725, 10.31], [3.195, 1.632, 12.303], [1.452, 8.335, 6.752], [1.031, 9.946, 8.753], [2.763, 7.534, 10.386], [3.322, 1.495, 10.698], [5.306, 8.948, 6.27], [10.46, 0.529, 10.916], [2.046, 6.444, 14.176], [5.923, 6.235, 5.628], [10.247, 4.506, 8.938], [1.723, 9.815, 7.331], [6.281, 4.722, 6.2], [6.855, 5.044, 7.689], [4.933, 3.802, 6.272], [8.547, 2.899, 7.608], [9.44, 5.187, 6.535], [0.447, 2.175, 8.201], [0.943, 2.064, 6.632], [4.836, 10.209, 7.229], [2.21, 1.465, 15.996], [8.024, 4.394, 13.976], [0.484, 2.666, 19.135], [9.06, 6.917, 15.659], [0.306, 6.494, 23.2], [0.3, 8.936, 23.261], [9.055, 2.548, 22.839], [2.051, 6.543, 21.241], [3.801, 6.493, 23.198], [2.052, 1.296, 21.257], [2.051, 7.789, 22.83], [7.491, 9.408, 17.818], [3.993, 8.241, 16.256], [9.052, 9.268, 21.448], [7.323, 4.951, 12.572], [5.554, 2.548, 22.839], [1.842, 8.312, 18.075], [5.42, 1.252, 18.925], [6.974, 7.74, 18.818], [2.319, 6.626, 19.134], [5.549, 6.547, 21.24], [3.698, 0.079, 19.567], [0.304, 5.131, 21.723], [2.052, 4.014, 21.442], [7.303, 8.936, 23.263], [0.303, 3.693, 23.258], [9.118, 0.299, 17.499], [9.052, 7.792, 22.832], [3.779, 5.183, 19.603], [2.494, 5.752, 17.341], [9.056, 7.344, 13.782], [7.655, 5.435, 15.195], [7.284, 5.289, 19.69], [8.832, 6.575, 19.161], [3.802, 10.382, 21.739], [7.887, 8.572, 16.092], [9.055, 6.544, 21.244], [9.215, 1.59, 19.057], [7.304, 10.384, 21.742], [5.554, 4.019, 21.444], [7.304, 1.251, 23.216], [2.053, 2.546, 22.839], [0.302, 10.383, 21.74], [9.056, 4.014, 21.44], [7.306, 5.13, 21.721], [0.306, 1.249, 23.216], [3.8, 8.934, 23.26], [0.26, 9.544, 17.702], [3.804, 1.248, 23.215], [3.651, 0.894, 15.548], [4.08, 7.655, 19.195], [5.577, 5.118, 17.434], [7.363, 0.442, 19.504], [5.554, 9.272, 21.452], [7.306, 3.693, 23.254], [5.553, 1.3, 21.257], [5.552, 7.79, 22.83], [4.508, 5.004, 13.377], [4.417, 9.617, 14.91], [6.184, 10.345, 14.348], [3.802, 5.13, 21.722], [2.051, 9.269, 21.448], [8.719, 3.072, 17.827], [9.053, 1.295, 21.258], [0.343, 0.108, 19.575], [7.301, 6.496, 23.194], [9.374, 8.399, 18.564], [2.088, 1.499, 19.218], [0.293, 5.773, 19.442], [5.589, 10.158, 17.671], [3.802, 3.691, 23.255], [5.55, 6.298, 19.088], [1.906, 7.309, 15.933], [7.206, 4.016, 16.826], [3.695, 2.517, 18.713], [9.58, 4.177, 13.785], [2.101, 3.058, 16.27], [0.212, 4.334, 17.584], [4.732, 2.19, 12.829], [3.57, 6.636, 13.077], [6.598, 1.589, 13.592], [0.396, 7.346, 12.579], [4.516, 8.434, 13.122], [1.166, 4.292, 14.365], [0.309, 5.895, 15.925], [3.762, 4.169, 17.62], [6.138, 2.498, 17.615], [3.846, 9.16, 18.064], [8.344, 9.506, 13.879], [8.623, 5.654, 17.438]]}, "run_times": ["melt and quench of 2 cells with the learned potential PET-MAD, 64 runs (160 atoms): 2,110 to 10,808 s each on 4 vCPUs (AMD EPYC, Intel Xeon).", "r²SCAN relaxation, 128 runs (160 atoms): 82 to 822 s each on 16 vCPUs (AMD EPYC, Intel Xeon).", "HSE06 single point, 4 runs (160 atoms): 378 to 899 s each on 16 vCPUs (AMD EPYC, Intel Xeon)."]}